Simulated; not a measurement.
{"formula": "BaMnS2", "space_group": "P4/nmm", "property": "altermagnetism and spin splitting", "method": {"name": "r²SCAN+rVV10", "program": "dft", "known_error": "Its classing of a given order agreed with a second analysis for all 137 antiferromagnets in our tests, so it is as sure as the calculated order and structure."}, "notes": ["These values belong to the calculated collinear order, which may well not be the real one, and another order would have others.", "In the calculated order, spins are opposed in half of the Mn–Mn pairs at 3.70 Å and in all at 4.66 Å. The real crystal's pattern can be another.", "The remaining notes are on the crystal's structure and ground state.", "Without a U, the gap in r²SCAN+rVV10 of a compound with moments on an open d shell can be several times too narrow.", "r²SCAN+rVV10 can choose the wrong magnetic order, or give one to a crystal that really has none."], "caution": "The crystal's structure or ground state is in some doubt; see the notes after the results.", "values": {"is_altermagnet": false, "largest_spin_moment_within_a_sphere_μB": 4.0}, "structure": {"origin_choice": 2, "cell": {"a": 4.663, "c": 9.001}, "sites": [["Ba", "2c", 0.25, 0.25, 0.3037], ["Mn", "2c", 0.25, 0.25, 0.9074], ["S", "2a", 0.75, 0.25, 0], ["S", "2c", 0.25, 0.25, 0.6468]], "relaxed_in": "r²SCAN+rVV10", "starting_structure": "a calculated one from the Alexandria database"}, "ground_state": {"method": "r²SCAN+rVV10", "program": "dft", "energy_above_hull_meV_per_atom": 37, "magnetic_order": "antiferromagnetic"}, "notes_on_the_results": {"notes": ["It isn't an altermagnet, since a translation takes one spin's atoms to the other's, which makes the two spins' bands the same at every k-point. None of the orders that were searched is one.", "The remaining notes are on the crystal's structure and ground state.", "The crystal lies 37 meV per atom above another structure of this formula, one from the Materials Project in space group Pnma."]}}